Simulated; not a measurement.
{"material": "amorphous SiO₂/largely crystalline HfO₂ with an oxide layer of In, at 10.9×10¹⁴ cations/cm²", "family": "thinner and thicker dipole layers between amorphous silica and largely crystalline hafnia", "design": {"dopant": "In", "codopant": null, "share": 50, "cations": 12}, "added_cations_1e14_per_cm2": {"In": 10.88}, "method": "Learned potentials made this structure. NEP89 quenched the two films, and PET-MAD relaxed them, and then, with every mass set to 25 u, melted the middle of the stack at 5000 K, held it at 3200 K for 4.5 ps, cooled it to 1400 K in 9 ps and then to 100 K, and relaxed it. r²SCAN at 500 eV (PAW, Γ point, dipole correction) then relaxed it for up to 12 steps, towards 0.12 eV/Å. Atoms tagged 0 stayed where the potentials put them, and those tagged 2 moved as one body. The undoped stacks' and crystalline oxides' values were calculated beforehand in the DFT code, with the same PAW files. A threshold shift is the vacuum step of a blank, which is the same stack with a layer of HfO₂, less this stack's. The blank's layer has as many cations as this one. What HSE06 adds to the blank is taken from a blank with eight. No cell was tested for whether bonds still join the silica to the hafnia.", "check_against_measurements": "At this dose the method failed its check. With La, Al and Y, mean shifts from the blank were 0.37 V off, where predicting no shift gives 0.29, though the three came out in the measured order. From the stack with no layer, which wasn't the check's zero, they were 0.20 V off. The measured values were interpolated or scaled from other doses, and the other elements and quantities are unchecked at this one. No measured shift was compared for In.", "limits": "There is no silicon channel, gate metal or fixed charge, and the layer was put at the interface by hand. The potentials have no explicit long-range electrostatics. PET-MAD's energies favour large dipoles more than r²SCAN's do, so it probably exaggerates differences between layers. The slab's free faces can set its gap. The melt's height is fixed by an assumed volume for each oxide, which the added thickness mostly repeats.", "note": "This is one small glass. Its step scatters from glass to glass by 0.6 to 1.2 V, depending on the layer, so only the mean of many is a prediction. A state's shares are as the DFT code divides it among the atoms, and another division would give other shares.", "zero_of_the_shifts": "The blank only adds HfO₂ to HfO₂, which should shift nothing, yet its vacuum step lies 0.41 ± 0.05 V from that of the stack with no layer, for an unknown cause. So the zero of these shifts is unsure by about that much, and those from the blank were mostly more negative than the measured ones. This layer's mean shift is negative from the blank and positive from the stack with no layer, so the calculation doesn't show which way it moves a threshold.", "threshold_shift_of_all_cells_V": {"mean": -0.212, "standard_error": 0.07, "cells": 126, "mean_from_the_stack_with_no_layer": 0.197}, "r2SCAN": {"vacuum_step_hafnia_less_silica_eV": -1.28, "slab_gap_eV": 2.961, "highest_filled_state_shares": {"O": 0.94, "Si": 0.04, "Hf": 0.0, "In": 0.02}, "lowest_empty_state_shares": {"O": 0.56, "Si": 0.03, "Hf": 0.03, "In": 0.38}, "threshold_shift_V": 0.212, "largest_force_left_eV_per_angstrom": 0.057, "dopants": {"In": {"effective_coordination_number": 4.78, "oxygen_bond_angstrom": 2.127, "share_of_its_oxygens_on_Si": 0.49, "share_of_its_oxygens_on_Hf": 0.38}}, "Si_O_Si_bridges": 40, "oxygens_on_one_Si": 16, "O_O_bonds": 0}, "structure_from_the_learned_potentials": {"cell_angstrom": [10.5, 10.5, 30.0], "elements": "O O Si O Si O Si O O O O Si O Si O O Si O O O O O O Si O O O O Si O O O Si Si Si O O Si O O Si O Si O O Si Si O O Si O Si Si O Si Si O O O O O O O O O O O Si O O Si Si Hf O O Hf O Hf Hf O O O O O O Hf O Hf O O O O O Hf Hf O Hf Hf O O Hf Hf O O Hf Hf Hf O O Hf O Hf O O O O O O Hf Hf O O O Hf O Hf O O O O O O O O O O O O Hf O O O Hf Hf O O O O O O In O O O O In In In O In O O In O O In O In In In O In In O", "tags": "111000110001001010101111110011110111101001001100010100001011100110110101222222112212222211212222122111211211212111222212121211211121111121121121111111111111111111111111111111", "positions_angstrom": [[5.523, 2.234, 9.138], [2.561, 5.443, 9.86], [8.501, 5.095, 13.643], [10.055, 2.446, 8.942], [4.059, 4.326, 5.992], [10.076, 6.903, 7.784], [1.117, 5.85, 10.456], [2.98, 2.472, 15.166], [9.13, 8.247, 5.905], [6.52, 6.773, 7.747], [8.006, 0.011, 5.837], [7.987, 9.235, 16.068], [5.602, 4.932, 5.926], [1.937, 6.441, 5.684], [1.011, 7.376, 9.754], [5.473, 0.71, 6.574], [4.986, 8.006, 11.4], [7.048, 4.171, 7.979], [4.213, 9.304, 12.034], [9.766, 10.467, 7.69], [8.97, 0.476, 10.214], [1.057, 6.373, 11.981], [5.437, 8.088, 9.813], [3.941, 1.746, 9.24], [5.198, 4.674, 9.671], [8.307, 6.006, 12.264], [3.003, 5.303, 5.146], [2.064, 6.485, 7.309], [3.461, 2.862, 13.64], [0.657, 10.493, 11.648], [10.39, 4.817, 10.143], [2.753, 9.331, 16.262], [3.913, 1.186, 6.418], [7.96, 7.413, 11.561], [6.44, 3.591, 9.341], [3.636, 1.465, 12.804], [7.016, 5.166, 14.478], [9.46, 9.825, 6.2], [4.17, 6.739, 11.912], [7.665, 1.368, 8.032], [1.809, 9.397, 5.941], [7.934, 7.519, 9.916], [6.841, 5.403, 6.923], [6.835, 9.361, 7.95], [8.939, 8.54, 12.175], [9.552, 3.4, 10.207], [6.793, 7.977, 8.806], [0.389, 10.054, 5.416], [3.007, 0.001, 5.709], [4.465, 0.423, 11.839], [3.948, 2.685, 5.7], [3.637, 4.484, 9.136], [1.074, 7.456, 8.145], [0.328, 6.162, 5.379], [9.141, 1.09, 8.706], [9.542, 6.713, 6.257], [8.925, 0.726, 12.926], [3.537, 4.511, 7.473], [3.876, 0.597, 10.331], [6.038, 0.645, 11.999], [10.132, 2.503, 11.432], [3.166, 1.264, 7.864], [1.465, 8.93, 7.504], [1.574, 8.27, 13.828], [8.172, 8.846, 20.85], [2.218, 7.992, 5.179], [7.866, 3.5, 10.213], [9.839, 0.905, 11.564], [8.254, 5.712, 6.144], [3.12, 3.054, 9.684], [6.946, 0.243, 7.08], [6.044, 3.814, 14.754], [9.858, 8.78, 24.417], [2.855, 2.282, 22.848], [8.104, 4.686, 24.843], [8.107, 0.872, 23.328], [9.853, 2.284, 22.845], [4.606, 0.872, 23.331], [6.384, 2.588, 20.747], [8.164, 6.345, 21.172], [2.855, 7.53, 22.832], [1.106, 9.924, 24.849], [9.844, 6.336, 19.147], [8.11, 9.928, 24.849], [9.857, 5.003, 23.029], [6.357, 8.781, 24.421], [6.355, 10.257, 23.039], [1.108, 6.118, 23.311], [0.124, 2.5, 15.392], [9.393, 9.848, 15.462], [4.603, 9.928, 24.854], [1.106, 8.902, 20.986], [9.862, 7.53, 22.829], [2.857, 3.536, 24.43], [6.356, 3.539, 24.425], [8.104, 2.242, 24.8], [2.928, 2.731, 20.734], [9.855, 3.537, 24.427], [9.858, 10.257, 23.033], [6.623, 6.443, 19.135], [8.138, 10.301, 19.418], [10.275, 2.443, 17.424], [4.608, 2.24, 24.805], [4.667, 1.161, 21.133], [6.494, 7.644, 20.721], [1.107, 0.871, 23.327], [9.815, 2.478, 20.787], [8.46, 2.065, 16.848], [1.106, 7.482, 24.787], [9.91, 7.765, 20.637], [1.107, 4.68, 24.845], [1.073, 5.036, 19.317], [4.636, 6.537, 17.481], [1.084, 0.812, 17.427], [6.356, 5.004, 23.023], [8.109, 7.488, 24.782], [6.352, 2.283, 22.844], [2.858, 5.001, 23.031], [2.687, 7.679, 20.646], [8.107, 6.121, 23.309], [6.698, 2.338, 14.935], [4.608, 4.685, 24.845], [0.709, 4.444, 17.197], [2.856, 8.779, 24.419], [1.004, 1.099, 21.181], [1.154, 10.438, 19.516], [1.102, 2.237, 24.802], [6.392, 3.833, 18.98], [3.075, 9.323, 19.456], [9.792, 1.208, 19.184], [6.358, 7.534, 22.83], [7.676, 9.804, 17.55], [1.081, 3.651, 20.872], [4.696, 3.752, 20.947], [2.896, 4.122, 19.156], [8.134, 1.108, 21.205], [4.61, 7.487, 24.782], [8.163, 5.074, 17.343], [8.146, 5.061, 19.423], [2.856, 10.255, 23.036], [1.108, 6.326, 21.132], [8.104, 3.673, 20.965], [4.607, 6.12, 23.31], [4.615, 0.217, 19.306], [2.34, 3.976, 13.197], [6.509, 7.998, 12.133], [9.763, 5.542, 14.601], [8.005, 7.572, 16.177], [9.82, 3.722, 19.094], [5.569, 4.151, 16.287], [2.724, 6.401, 13.3], [6.557, 1.271, 19.187], [0.704, 7.539, 16.795], [4.773, 1.024, 17.422], [4.562, 6.723, 20.992], [9.708, 6.216, 16.639], [4.68, 5.227, 19.222], [6.488, 6.147, 16.697], [2.596, 5.845, 15.248], [0.531, 8.536, 12.129], [9.978, 9.231, 19.16], [6.867, 9.669, 14.981], [7.288, 9.939, 13.03], [8.627, 3.579, 13.256], [2.341, 6.676, 18.944], [8.765, 2.019, 14.595], [2.809, 1.35, 19.306], [6.433, 2.378, 17.243], [2.785, 7.219, 16.874], [1.276, 4.195, 15.068], [4.863, 3.722, 13.659], [2.969, 0.893, 16.481], [0.795, 9.178, 15.563], [5.929, 9.274, 19.764]]}, "structure_after_r2SCAN": {"cell_angstrom": [10.5, 10.5, 30.0], "elements": "O O Si O Si O Si O O O O Si O Si O O Si O O O O O O Si O O O O Si O O O Si Si Si O O Si O O Si O Si O O Si Si O O Si O Si Si O Si Si O O O O O O O O O O O Si O O Si Si Hf O O Hf O Hf Hf O O O O O O Hf O Hf O O O O O Hf Hf O Hf Hf O O Hf Hf O O Hf Hf Hf O O Hf O Hf O O O O O O Hf Hf O O O Hf O Hf O O O O O O O O O O O O Hf O O O Hf Hf O O O O O O In O O O O In In In O In O O In O O In O In In In O In In O", "tags": "111000110001001010101111110011110111101001001100010100001011100110110101222222112212222211212222122111211211212111222212121211211121111121121121111111111111111111111111111111", "positions_angstrom": [[5.527, 2.245, 9.11], [2.562, 5.432, 9.818], [8.736, 5.14, 13.57], [10.055, 2.446, 8.942], [4.059, 4.326, 5.992], [10.076, 6.903, 7.784], [1.127, 5.809, 10.435], [3.276, 2.531, 15.079], [9.13, 8.247, 5.905], [6.52, 6.773, 7.747], [8.006, 0.011, 5.837], [8.283, 9.229, 15.929], [5.602, 4.932, 5.926], [1.937, 6.441, 5.684], [1.016, 7.375, 9.761], [5.473, 0.71, 6.574], [5.087, 8.027, 11.391], [7.048, 4.171, 7.979], [4.358, 9.328, 12.057], [9.766, 10.467, 7.69], [9.005, 0.476, 10.208], [1.094, 6.303, 11.957], [5.47, 8.13, 9.801], [3.956, 1.736, 9.231], [5.205, 4.669, 9.676], [8.461, 6.033, 12.198], [3.003, 5.303, 5.146], [2.064, 6.485, 7.309], [3.72, 2.916, 13.545], [0.783, 10.504, 11.482], [10.378, 4.827, 10.09], [3.068, 9.347, 15.999], [3.913, 1.186, 6.418], [8.056, 7.425, 11.508], [6.446, 3.592, 9.34], [3.863, 1.511, 12.726], [7.257, 5.198, 14.416], [9.46, 9.825, 6.2], [4.256, 6.748, 11.81], [7.665, 1.368, 8.032], [1.809, 9.397, 5.941], [7.965, 7.513, 9.869], [6.841, 5.403, 6.923], [6.835, 9.361, 7.95], [9.052, 8.564, 12.066], [9.561, 3.404, 10.195], [6.793, 7.977, 8.806], [0.389, 10.054, 5.416], [3.007, 0.001, 5.709], [4.626, 0.426, 11.77], [3.948, 2.685, 5.7], [3.652, 4.465, 9.13], [1.074, 7.456, 8.145], [0.328, 6.162, 5.379], [9.141, 1.09, 8.706], [9.542, 6.713, 6.257], [9.102, 0.73, 12.868], [3.537, 4.511, 7.473], [3.956, 0.559, 10.294], [6.21, 0.622, 11.841], [10.231, 2.513, 11.376], [3.166, 1.264, 7.864], [1.465, 8.93, 7.504], [1.758, 8.322, 13.576], [8.518, 8.803, 20.686], [2.218, 7.992, 5.179], [7.874, 3.496, 10.214], [9.966, 0.912, 11.486], [8.254, 5.712, 6.144], [3.137, 3.038, 9.696], [6.946, 0.243, 7.08], [6.292, 3.833, 14.663], [10.215, 8.741, 24.246], [3.212, 2.243, 22.678], [8.461, 4.647, 24.673], [8.464, 0.833, 23.158], [10.21, 2.246, 22.675], [4.963, 0.833, 23.161], [6.721, 2.557, 20.594], [8.517, 6.305, 20.998], [3.212, 7.491, 22.661], [1.464, 9.885, 24.678], [10.191, 6.318, 18.971], [8.467, 9.89, 24.679], [10.214, 4.964, 22.859], [6.714, 8.742, 24.25], [6.712, 10.218, 22.869], [1.465, 6.079, 23.141], [0.417, 2.509, 15.238], [9.671, 9.851, 15.305], [4.96, 9.889, 24.684], [1.467, 8.868, 20.808], [10.219, 7.492, 22.659], [3.214, 3.497, 24.259], [6.713, 3.5, 24.254], [8.461, 2.204, 24.63], [3.277, 2.691, 20.573], [10.212, 3.498, 24.257], [10.215, 10.218, 22.863], [6.986, 6.436, 18.949], [8.482, 10.274, 19.276], [10.588, 2.423, 17.274], [4.965, 2.202, 24.635], [5.016, 1.117, 20.962], [6.843, 7.61, 20.551], [1.464, 0.832, 23.157], [10.16, 2.442, 20.627], [8.766, 2.061, 16.71], [1.463, 7.443, 24.617], [10.26, 7.735, 20.474], [1.464, 4.641, 24.675], [1.421, 5.001, 19.165], [4.961, 6.571, 17.318], [1.409, 0.803, 17.264], [6.714, 4.965, 22.853], [8.466, 7.449, 24.612], [6.709, 2.244, 22.674], [3.215, 4.962, 22.861], [3.04, 7.645, 20.47], [8.464, 6.082, 23.139], [6.954, 2.357, 14.823], [4.965, 4.646, 24.675], [1.028, 4.428, 17.066], [3.213, 8.74, 24.249], [1.354, 1.06, 21.009], [1.5, 10.401, 19.352], [1.459, 2.198, 24.632], [6.733, 3.818, 18.835], [3.422, 9.282, 19.261], [10.131, 1.182, 19.018], [6.715, 7.494, 22.66], [8.004, 9.79, 17.417], [1.431, 3.61, 20.708], [5.037, 3.715, 20.782], [3.244, 4.098, 19.0], [8.484, 1.069, 21.04], [4.967, 7.448, 24.612], [8.501, 5.056, 17.186], [8.488, 5.024, 19.266], [3.213, 10.216, 22.865], [1.465, 6.296, 20.964], [8.445, 3.633, 20.806], [4.964, 6.08, 23.14], [4.961, 0.176, 19.127], [2.588, 4.01, 13.095], [6.613, 7.99, 12.104], [10.016, 5.578, 14.496], [8.322, 7.574, 16.038], [10.16, 3.696, 18.952], [5.836, 4.147, 16.204], [2.82, 6.437, 13.188], [6.893, 1.252, 19.022], [1.026, 7.6, 16.634], [5.108, 0.972, 17.247], [4.91, 6.68, 20.814], [10.036, 6.259, 16.54], [5.018, 5.206, 19.015], [6.822, 6.147, 16.56], [2.843, 5.897, 15.135], [0.643, 8.527, 11.907], [10.317, 9.208, 19.018], [7.111, 9.649, 14.892], [7.449, 9.968, 12.942], [8.838, 3.625, 13.17], [2.663, 6.655, 18.769], [9.03, 2.056, 14.489], [3.159, 1.322, 19.133], [6.736, 2.36, 17.105], [3.109, 7.278, 16.733], [1.567, 4.212, 14.978], [5.13, 3.757, 13.546], [3.29, 0.894, 16.323], [1.082, 9.194, 15.347], [6.268, 9.25, 19.631]]}, "run_times": ["melt and quench of 2 cells with the learned potential PET-MAD, 64 runs (174 atoms): 3,226 to 5,689 s each on 4 vCPUs (AMD EPYC, Intel Xeon).", "r²SCAN relaxation, 127 runs (174 atoms): 132 to 1,174 s each on 16 vCPUs (AMD EPYC, Intel Xeon).", "HSE06 single point, 4 runs (174 atoms): 539 to 1,012 s each on 16 vCPUs (AMD EPYC, Intel Xeon)."]}